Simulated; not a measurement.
{"material": "Ti₂AlN on H-terminated diamond(110)", "family": "contacts to diamond", "design": {"semiconductor": "diamond", "face": "(110)", "contact": "Ti2AlN", "termination": "H"}, "name": "Ti₂AlN on H-terminated diamond(110)", "semiconductor": "diamond", "semiconductor_face": "(110)", "contact": "Ti2AlN", "contact_structure": "MAX phase", "contact_space_group": "P6_3/mmc", "spin": "none, so any magnetic order is left out", "terminating_element": "H", "segregated_element": null, "method": "Periodic cells of alternating semiconductor and contact, each with two interfaces and its own orientation of the contact, which takes the strain. The learned potential PET-MAD chose each cell's endings and arrangement. Our DFT code then relaxed all but the semiconductor's middle in r²SCAN (PAW, 480 eV). A barrier joins r²SCAN's Fermi level to the bulk's HSE06 band edges through the electrostatic potential in that middle, with spin–orbit coupling in the valence edge. It and the interface energy are means of the cell's two interfaces. The interface energy is against the bulk semiconductor and the strained contact, whose strain energy is the learned potential's, at the chemical potentials given, which are in the middle of any range that is left free, and against the pure element for any added atoms. That with no reservoir has each cell at the potentials that favour it least, of those that the two crystals allow. A relaxation has settled once its forces are under 0.12 eV/Å and the next step promises under 0.03 eV, or once they are under 0.35 eV/Å and two steps have gained under 0.03 eV.", "check_against_measurements": {"summary": "This method failed its comparison with measurements on such contacts. Against published hole barriers of 38 contacts on bare or terminated diamond, it was 0.62 eV off (root mean square), and 0.31 eV too high on average. The difference between two contacts or terminations was 0.66 eV off, which ties with the 0.67 eV of predicting none. Compounds and interface energies are unchecked. That comparison came before terminated faces were made to keep their order, and a rerun of most of those cases was no better. The calculated gap is 5.30 eV, against a measured 5.47 (as quoted by Baumann and Nemanich, Journal of Applied Physics 83, 2072, 1998). So these values are this method's, and aren't known to be a real contact's.", "properties": {}}, "notes": ["with one cell, the barrier is that of the arrangement found, and another search could give a different one", "every interface is clean and at 0 K; the search lets the outer 3 to 4 Å of each crystal mix, which for a reactive metal can take up most or all of the contact, as that may be only 11 Å thick", "the search is short and can miss the lowest arrangement, and the barriers have no image lowering or band bending", "the k-mesh is shifted to leave out the zone's centre, so states at a band's very edge aren't sampled; a negative barrier means that the Fermi level lies in the band, and its size is rough", "VASP supplied the band edges' small steps from the k-mesh to the true extrema, and the spin–orbit shift", "each face has one terminating atom for each of its outer atoms, and the search favoured arrangements that keep that layer on it under the contact"], "caution": "Some of these results are doubtful; see the notes after them.", "electron_barrier_eV": 4.82, "hole_barrier_eV": 0.47, "hse06_band_gap_eV": 5.3, "interface_energy_J_per_m2": 0.62, "interface_energy_with_no_reservoir_J_per_m2": 2.42, "values_are": "means over the cells", "cells_without_a_result": 0, "barrier_standard_error_eV": 0.14, "barrier_standard_error_is": "from the 0.14 eV by which such a contact's cells usually scatter", "chemical_potentials_against_the_elements_eV": {"C": 0.0, "Ti": -0.86, "Al": -1.73, "N": -1.73}, "cells": [{"contact_face": "(0001)", "contact_strains_percent": [2.5, -2.4], "area_angstrom2": 53.8, "formula": "C192H24Al14N21Ti42", "electron_barrier_eV": 4.82, "hole_barrier_eV": 0.47, "interface_energy_J_per_m2": 0.62, "k_mesh": [6, 4, 1], "largest_force_eV_per_angstrom": 0.161, "relaxation_settled": true, "thickest_mixed_layer_angstrom": 0.0, "contact_atoms": 77, "contact_atoms_over_3.6_angstrom_from_the_semiconductors": 77, "structure_from_the_learned_potential": {"lattice_angstrom": [[-5.035, 0.0, 0.0], [-2.518, -10.682, 0.0], [-0.434, 4.355, 41.942]], "species": ["Ti", "Ti", "Ti", "Ti", "Ti", "Ti", "Ti", "N", "N", "N", "N", "N", "N", "N", "Ti", "Ti", "Ti", "Ti", "Ti", "Ti", "Ti", "H", "H", "H", "H", "H", "H", "H", "H", "H", "H", "H", "H", "C", "C", "C", "C", "C", "C", "C", "C", "C", "C", "C", "C", "C", "C", "C", "C", "C", "C", "C", "C", "C", "C", "C", "C", "C", "C", "C", "C", "C", "C", "C", "C", "C", "C", "C", "C", "C", "C", "C", "C", "C", "C", "C", "C", "C", "C", "C", "C", "C", "C", "C", "C", "C", "C", "C", "C", "C", "C", "C", "C", "C", "C", "C", "C", "C", "C", "C", "C", "C", "C", "C", "C", "C", "C", "C", "C", "C", "C", "C", "C", "C", "C", "C", "C", "C", "C", "C", "C", "C", "C", "C", "C", "C", "C", "C", "C", "C", "C", "C", "C", "C", "C", "C", "C", "C", "C", "C", "C", "C", "C", "C", "C", "C", "C", "C", "C", "C", "C", "C", "C", "C", "C", "C", "C", "C", "C", "C", "C", "C", "C", "C", "C", "C", "C", "C", "C", "C", "C", "C", "C", "C", "C", "C", "C", "C", "C", "C", "C", "C", "C", "C", "C", "C", "C", "C", "C", "C", "C", "C", "C", "C", "C", "C", "C", "C", "C", "C", "C", "C", "C", "C", "C", "C", "C", "C", "C", "C", "C", "C", "C", "C", "C", "C", "C", "C", "C", "C", "C", "C", "C", "C", "C", "H", "H", "H", "H", "H", "H", "H", "H", "H", "H", "H", "H", "Ti", "Ti", "Ti", "Ti", "Ti", "Ti", "Ti", "N", "N", "N", "N", "N", "N", "N", "Ti", "Ti", "Ti", "Ti", "Ti", "Ti", "Ti", "Al", "Al", "Al", "Al", "Al", "Al", "Al", "Ti", "Ti", "Ti", "Ti", "Ti", "Ti", "Ti", "N", "N", "N", "N", "N", "N", "N", "Ti", "Ti", "Ti", "Ti", "Ti", "Ti", "Ti", "Al", "Al", "Al", "Al", "Al", "Al", "Al"], "cartesian_positions_angstrom": [[-3.35, -2.144, -15.357], [-5.866, -3.672, -15.353], [-0.83, -0.617, -15.352], [-3.35, -5.201, -15.349], [-5.869, -9.771, -15.348], [-5.869, -6.724, -15.343], [-3.35, -8.249, -15.341], [-1.666, -2.143, -14.232], [-4.185, -3.668, -14.228], [-4.185, -0.617, -14.225], [-1.667, -5.195, -14.222], [-4.185, -9.774, -14.219], [-4.185, -6.721, -14.213], [-6.703, -8.248, -14.21], [-2.511, -0.618, -13.081], [-2.512, -3.666, -13.084], [-5.031, -2.143, -13.069], [-5.03, -5.192, -13.062], [-5.03, -8.249, -13.054], [-2.512, -6.718, -13.056], [-2.512, -9.779, -13.055], [-2.518, -0.314, -10.35], [-5.036, -3.882, -10.344], [-3.77, -9.47, -10.337], [-2.512, -3.889, -10.348], [-1.258, -2.361, -10.345], [-6.296, -9.47, -10.341], [-3.781, -5.912, -10.334], [-3.783, -2.348, -10.342], [-5.042, -0.32, -10.341], [-2.521, -7.44, -10.337], [-6.287, -5.904, -10.342], [-5.037, -7.441, -10.332], [-2.514, -0.914, -9.414], [-6.298, -8.881, -9.408], [-3.774, -8.882, -9.404], [-3.775, -1.76, -9.407], [-5.037, -4.467, -9.408], [-1.256, -1.765, -9.416], [-5.035, -0.913, -9.409], [-3.784, -5.319, -9.402], [-5.036, -8.038, -9.403], [-2.519, -8.032, -9.405], [-2.519, -4.48, -9.409], [-1.254, -5.32, -9.406], [-3.775, -2.673, -8.179], [-2.518, 0.0, -8.184], [-2.517, -10.68, -8.182], [-1.257, -2.671, -8.182], [-2.52, -7.122, -8.177], [-2.516, -3.558, -8.188], [-6.293, -9.795, -8.181], [-5.036, -7.12, -8.176], [-5.034, -3.556, -8.18], [-3.777, -6.235, -8.179], [-3.777, -9.798, -8.178], [-6.297, -6.236, -8.18], [-3.776, -1.78, -6.919], [-2.516, -8.014, -6.918], [-1.262, -1.782, -6.919], [-2.517, -4.448, -6.922], [-2.518, -0.89, -6.922], [-6.293, -8.904, -6.918], [-5.038, -0.893, -6.922], [-5.034, -8.012, -6.914], [-3.775, -8.902, -6.92], [-1.258, -5.34, -6.922], [-5.038, -4.448, -6.919], [-3.779, -5.338, -6.921], [-3.782, -2.67, -5.661], [-5.036, -10.686, -5.66], [-1.263, -2.672, -5.66], [-2.513, -7.12, -5.663], [-6.292, -6.229, -5.662], [-5.039, -3.561, -5.659], [-2.523, -3.56, -5.66], [-5.033, -7.119, -5.656], [-6.293, -9.793, -5.66], [-3.776, -9.796, -5.664], [-2.516, -10.686, -5.661], [-3.772, -6.231, -5.664], [-2.52, -0.892, -4.401], [-1.259, -5.342, -4.403], [-1.261, -1.781, -4.403], [-2.518, -4.452, -4.402], [-5.034, -8.014, -4.401], [-5.036, -4.45, -4.402], [-5.036, -0.892, -4.401], [-3.778, -1.782, -4.403], [-6.293, -8.902, -4.402], [-2.515, -8.009, -4.405], [-3.773, -8.902, -4.406], [-3.778, -5.342, -4.404], [0.0, 0.0, -3.147], [-1.259, -2.67, -3.147], [-2.518, -7.121, -3.147], [-3.777, -9.792, -3.147], [-2.518, 0.0, -3.147], [-3.777, -2.67, -3.147], [-5.036, -7.121, -3.147], [-6.294, -9.792, -3.147], [-5.036, -3.561, -3.147], [-6.294, -6.231, -3.147], [-2.518, -3.561, -3.147], [-3.777, -6.231, -3.147], [-6.294, -8.902, -1.888], [-5.036, -0.89, -1.888], [-1.259, -5.341, -1.888], [-2.518, -8.011, -1.888], [-3.777, -8.902, -1.888], [-2.518, -0.89, -1.888], [-3.777, -5.341, -1.888], [-5.036, -8.011, -1.888], [-3.777, -1.78, -1.888], [-5.036, -4.451, -1.888], [-1.259, -1.78, -1.888], [-2.518, -4.451, -1.888], [-5.036, -7.121, -0.629], [-6.294, -9.792, -0.629], [-5.036, -3.561, -0.629], [-6.294, -6.231, -0.629], [-2.518, -7.121, -0.629], [-3.777, -9.792, -0.629], [-2.518, -3.561, -0.629], [-3.777, -6.231, -0.629], [-2.518, 0.0, -0.629], [-3.777, -2.67, -0.629], [0.0, 0.0, -0.629], [-1.259, -2.67, -0.629], [-3.777, -5.341, 0.629], [-5.036, -8.011, 0.629], [-3.777, -1.78, 0.629], [-5.036, -4.451, 0.629], [-6.294, -5.341, 0.629], [-2.518, -8.011, 0.629], [-1.259, -1.78, 0.629], [-2.518, -4.451, 0.629], [-3.777, -8.902, 0.629], [-2.518, -0.89, 0.629], [-6.294, -8.902, 0.629], [-5.036, -0.89, 0.629], [-2.518, -3.561, 1.888], [-3.777, -6.231, 1.888], [-2.518, 0.0, 1.888], [-3.777, -2.67, 1.888], [-5.036, -3.561, 1.888], [-6.294, -6.231, 1.888], [0.0, 0.0, 1.888], [-1.259, -2.67, 1.888], [-2.518, -7.121, 1.888], [-3.777, -9.792, 1.888], [-5.036, -7.121, 1.888], [-6.294, -9.792, 1.888], [-1.259, -1.78, 3.147], [-2.518, -4.451, 3.147], [-3.777, -8.902, 3.147], [-2.518, -0.89, 3.147], [-3.777, -1.78, 3.147], [-5.036, -4.451, 3.147], [-6.294, -8.902, 3.147], [-5.036, -0.89, 3.147], [-1.259, -5.341, 3.147], [-2.518, -8.011, 3.147], [-3.777, -5.341, 3.147], [-5.036, -8.011, 3.147], [-1.258, -2.669, 4.403], [-3.775, -2.67, 4.403], [-2.516, -3.56, 4.404], [-5.035, -7.123, 4.402], [-5.035, -3.56, 4.405], [-6.294, -9.79, 4.402], [-3.776, -9.792, 4.402], [-5.036, -10.679, 4.4], [-2.516, -7.119, 4.402], [-2.516, -10.679, 4.4], [-3.777, -6.232, 4.402], [-6.292, -6.231, 4.403], [-3.776, -1.777, 5.659], [-6.292, -8.901, 5.66], [-2.516, -0.889, 5.656], [-2.517, -8.013, 5.657], [-5.034, -8.011, 5.66], [-5.033, -4.454, 5.661], [-1.256, -1.777, 5.659], [-2.516, -4.453, 5.661], [-3.775, -8.902, 5.66], [-1.257, -5.34, 5.661], [-3.774, -5.341, 5.659], [-5.034, -0.887, 5.657], [-3.777, -2.671, 6.915], [-6.291, -9.794, 6.917], [-3.772, -6.233, 6.914], [-3.776, -9.793, 6.917], [-1.256, -2.669, 6.917], [-2.515, -0.002, 6.916], [-2.515, -7.121, 6.913], [-6.293, -6.233, 6.917], [0.002, 0.001, 6.917], [-5.032, -7.119, 6.916], [-2.515, -3.557, 6.916], [-5.035, -3.561, 6.918], [-3.774, -1.776, 8.173], [-6.291, -8.896, 8.173], [-2.515, -8.012, 8.172], [-3.773, -5.338, 8.173], [-5.032, -8.013, 8.174], [-3.773, -8.898, 8.177], [-2.514, -0.892, 8.177], [-5.034, -0.894, 8.176], [-2.515, -4.451, 8.175], [-5.032, -4.454, 8.178], [-1.258, -1.778, 8.18], [-1.257, -5.337, 8.177], [-2.515, -7.101, 9.4], [-5.031, -7.101, 9.402], [-5.032, -10.663, 9.406], [-6.29, -9.815, 9.394], [-6.291, -6.256, 9.402], [-2.512, -10.663, 9.403], [-3.772, -9.818, 9.4], [-3.773, -6.254, 9.4], [-5.033, -3.536, 9.402], [-3.776, -2.689, 9.398], [-2.518, -3.534, 9.401], [-1.256, -2.689, 9.411], [-2.516, -0.571, 10.339], [-5.026, -7.69, 10.338], [-2.512, -7.687, 10.338], [-5.03, -0.572, 10.338], [-6.294, -9.222, 10.327], [-3.78, -9.225, 10.334], [-3.768, -5.668, 10.336], [-5.03, -4.128, 10.336], [-2.526, -4.128, 10.332], [-3.773, -2.1, 10.332], [-6.286, -5.674, 10.346], [-1.249, -2.089, 10.348], [-3.768, -0.85, 13.019], [-6.285, -8.47, 13.02], [-3.766, -10.0, 13.022], [-3.766, -6.942, 13.028], [-3.767, -3.898, 13.039], [-6.285, -5.419, 13.047], [-1.25, -2.371, 13.048], [-7.129, -9.997, 14.171], [-4.612, -8.47, 14.174], [-2.095, -0.842, 14.18], [-2.094, -6.944, 14.183], [-4.613, -2.367, 14.188], [-4.614, -5.417, 14.192], [-2.096, -3.893, 14.195], [-5.448, -9.998, 15.306], [-2.929, -8.473, 15.308], [-0.411, -0.837, 15.312], [-5.447, -6.95, 15.314], [-2.932, -2.365, 15.318], [-2.931, -5.422, 15.32], [-5.448, -3.893, 15.323], [-3.753, -9.992, 17.559], [-6.27, -8.47, 17.559], [-3.752, -6.946, 17.561], [-1.234, -2.36, 17.563], [-3.752, -0.834, 17.561], [-6.269, -5.419, 17.563], [-3.752, -3.889, 17.564], [-5.449, -9.995, 19.791], [-2.931, -8.47, 19.791], [-5.449, -6.944, 19.791], [-2.931, -2.365, 19.791], [-0.413, -0.839, 19.791], [-2.931, -5.418, 19.791], [-5.449, -3.891, 19.791], [-2.099, -0.838, 20.953], [-7.134, -9.994, 20.953], [-4.616, -8.468, 20.953], [-2.1, -3.89, 20.953], [-4.617, -2.364, 20.953], [-2.099, -6.942, 20.953], [-4.617, -5.416, 20.953], [-3.785, -9.994, 22.114], [-6.302, -8.468, 22.114], [-3.785, -6.942, 22.114], [-1.268, -2.364, 22.114], [-3.785, -0.839, 22.114], [-6.303, -5.415, 22.114], [-3.786, -3.89, 22.114], [-5.477, -9.996, 24.341], [-2.96, -8.466, 24.34], [-5.477, -6.938, 24.341], [-2.959, -2.366, 24.344], [-0.442, -0.841, 24.343], [-2.959, -5.412, 24.343], [-5.477, -3.888, 24.345]]}, "structure_relaxed_in_r2scan": {"lattice_angstrom": [[-5.035, 0.0, 0.0], [-2.518, -10.682, 0.0], [-0.448, 4.377, 43.194]], "species": ["Ti", "Ti", "Ti", "Ti", "Ti", "Ti", "Ti", "N", "N", "N", "N", "N", "N", "N", "Ti", "Ti", "Ti", "Ti", "Ti", "Ti", "Ti", "H", "H", "H", "H", "H", "H", "H", "H", "H", "H", "H", "H", "C", "C", "C", "C", "C", "C", "C", "C", "C", "C", "C", "C", "C", "C", "C", "C", "C", "C", "C", "C", "C", "C", "C", "C", "C", "C", "C", "C", "C", "C", "C", "C", "C", "C", "C", "C", "C", "C", "C", "C", "C", "C", "C", "C", "C", "C", "C", "C", "C", "C", "C", "C", "C", "C", "C", "C", "C", "C", "C", "C", "C", "C", "C", "C", "C", "C", "C", "C", "C", "C", "C", "C", "C", "C", "C", "C", "C", "C", "C", "C", "C", "C", "C", "C", "C", "C", "C", "C", "C", "C", "C", "C", "C", "C", "C", "C", "C", "C", "C", "C", "C", "C", "C", "C", "C", "C", "C", "C", "C", "C", "C", "C", "C", "C", "C", "C", "C", "C", "C", "C", "C", "C", "C", "C", "C", "C", "C", "C", "C", "C", "C", "C", "C", "C", "C", "C", "C", "C", "C", "C", "C", "C", "C", "C", "C", "C", "C", "C", "C", "C", "C", "C", "C", "C", "C", "C", "C", "C", "C", "C", "C", "C", "C", "C", "C", "C", "C", "C", "C", "C", "C", "C", "C", "C", "C", "C", "C", "C", "C", "C", "C", "C", "C", "C", "C", "C", "C", "C", "C", "C", "C", "C", "H", "H", "H", "H", "H", "H", "H", "H", "H", "H", "H", "H", "Ti", "Ti", "Ti", "Ti", "Ti", "Ti", "Ti", "N", "N", "N", "N", "N", "N", "N", "Ti", "Ti", "Ti", "Ti", "Ti", "Ti", "Ti", "Al", "Al", "Al", "Al", "Al", "Al", "Al", "Ti", "Ti", "Ti", "Ti", "Ti", "Ti", "Ti", "N", "N", "N", "N", "N", "N", "N", "Ti", "Ti", "Ti", "Ti", "Ti", "Ti", "Ti", "Al", "Al", "Al", "Al", "Al", "Al", "Al"], "cartesian_positions_angstrom": [[-3.349, -2.141, -16.01], [-5.866, -3.668, -16.01], [-0.832, -0.615, -16.009], [-3.349, -5.193, -16.01], [-5.867, -9.771, -16.009], [-5.866, -6.72, -16.009], [-3.35, -8.245, -16.009], [-1.669, -2.142, -14.843], [-4.186, -3.667, -14.843], [-4.187, -0.616, -14.842], [-1.668, -5.194, -14.843], [-4.187, -9.772, -14.842], [-4.187, -6.72, -14.842], [-6.704, -8.246, -14.841], [-2.501, -0.615, -13.716], [-2.5, -3.666, -13.719], [-5.018, -2.141, -13.717], [-5.018, -5.192, -13.718], [-5.018, -8.247, -13.715], [-2.501, -6.718, -13.719], [-2.501, -9.771, -13.716], [-2.519, -0.314, -10.331], [-5.036, -3.88, -10.334], [-3.777, -9.475, -10.333], [-2.519, -3.884, -10.333], [-1.26, -2.35, -10.331], [-6.296, -9.48, -10.331], [-3.78, -5.912, -10.335], [-3.773, -2.351, -10.33], [-5.034, -0.322, -10.334], [-2.519, -7.441, -10.333], [-6.295, -5.912, -10.334], [-5.037, -7.441, -10.332], [-2.518, -0.906, -9.413], [-6.296, -8.887, -9.413], [-3.776, -8.884, -9.414], [-3.776, -1.76, -9.411], [-5.036, -4.47, -9.415], [-1.26, -1.76, -9.411], [-5.036, -0.908, -9.412], [-3.778, -5.326, -9.413], [-5.037, -8.033, -9.413], [-2.518, -8.031, -9.413], [-2.519, -4.474, -9.413], [-1.259, -5.324, -9.413], [-3.776, -2.676, -8.184], [-2.518, 0.006, -8.183], [-2.518, -10.68, -8.183], [-1.262, -2.675, -8.184], [-2.518, -7.118, -8.185], [-2.519, -3.562, -8.182], [-6.296, -9.798, -8.183], [-5.036, -7.12, -8.185], [-5.037, -3.559, -8.183], [-3.777, -6.236, -8.182], [-3.775, -9.797, -8.184], [-6.294, -6.237, -8.185], [-3.777, -1.78, -6.924], [-2.518, -8.013, -6.924], [-1.26, -1.78, -6.923], [-2.518, -4.454, -6.92], [-2.519, -0.889, -6.923], [-6.293, -8.903, -6.923], [-5.036, -0.89, -6.921], [-5.035, -8.011, -6.922], [-3.778, -8.905, -6.922], [-1.26, -5.344, -6.923], [-5.036, -4.454, -6.922], [-3.777, -5.344, -6.922], [-3.777, -2.67, -5.665], [-5.034, -10.681, -5.666], [-1.261, -2.67, -5.666], [-2.518, -7.123, -5.666], [-6.294, -6.233, -5.664], [-5.037, -3.561, -5.665], [-2.519, -3.562, -5.663], [-5.035, -7.124, -5.663], [-6.294, -9.794, -5.664], [-3.777, -9.791, -5.662], [-2.519, -10.682, -5.663], [-3.777, -6.233, -5.663], [-2.518, -0.889, -4.408], [-1.26, -5.34, -4.407], [-1.261, -1.781, -4.407], [-2.52, -4.451, -4.404], [-5.034, -8.013, -4.404], [-5.034, -4.453, -4.406], [-5.037, -0.892, -4.404], [-3.776, -1.78, -4.406], [-6.296, -8.9, -4.406], [-2.519, -8.01, -4.406], [-3.775, -8.902, -4.404], [-3.776, -5.343, -4.405], [0.0, 0.0, -3.147], [-1.259, -2.67, -3.147], [-2.518, -7.121, -3.147], [-3.777, -9.792, -3.147], [-2.518, 0.0, -3.147], [-3.777, -2.67, -3.147], [-5.036, -7.121, -3.147], [-6.294, -9.792, -3.147], [-5.036, -3.561, -3.147], [-6.294, -6.231, -3.147], [-2.518, -3.561, -3.147], [-3.777, -6.231, -3.147], [-6.294, -8.902, -1.888], [-5.036, -0.89, -1.888], [-1.259, -5.341, -1.888], [-2.518, -8.011, -1.888], [-3.777, -8.902, -1.888], [-2.518, -0.89, -1.888], [-3.777, -5.341, -1.888], [-5.036, -8.011, -1.888], [-3.777, -1.78, -1.888], [-5.036, -4.451, -1.888], [-1.259, -1.78, -1.888], [-2.518, -4.451, -1.888], [-5.036, -7.121, -0.629], [-6.294, -9.792, -0.629], [-5.036, -3.561, -0.629], [-6.294, -6.231, -0.629], [-2.518, -7.121, -0.629], [-3.777, -9.792, -0.629], [-2.518, -3.561, -0.629], [-3.777, -6.231, -0.629], [-2.518, 0.0, -0.629], [-3.777, -2.67, -0.629], [0.0, 0.0, -0.629], [-1.259, -2.67, -0.629], [-3.777, -5.341, 0.629], [-5.036, -8.011, 0.629], [-3.777, -1.78, 0.629], [-5.036, -4.451, 0.629], [-6.294, -5.341, 0.629], [-2.518, -8.011, 0.629], [-1.259, -1.78, 0.629], [-2.518, -4.451, 0.629], [-3.777, -8.902, 0.629], [-2.518, -0.89, 0.629], [-6.294, -8.902, 0.629], [-5.036, -0.89, 0.629], [-2.518, -3.561, 1.888], [-3.777, -6.231, 1.888], [-2.518, 0.0, 1.888], [-3.777, -2.67, 1.888], [-5.036, -3.561, 1.888], [-6.294, -6.231, 1.888], [0.0, 0.0, 1.888], [-1.259, -2.67, 1.888], [-2.518, -7.121, 1.888], [-3.777, -9.792, 1.888], [-5.036, -7.121, 1.888], [-6.294, -9.792, 1.888], [-1.259, -1.78, 3.147], [-2.518, -4.451, 3.147], [-3.777, -8.902, 3.147], [-2.518, -0.89, 3.147], [-3.777, -1.78, 3.147], [-5.036, -4.451, 3.147], [-6.294, -8.902, 3.147], [-5.036, -0.89, 3.147], [-1.259, -5.341, 3.147], [-2.518, -8.011, 3.147], [-3.777, -5.341, 3.147], [-5.036, -8.011, 3.147], [-1.258, -2.673, 4.405], [-3.776, -2.672, 4.403], [-2.518, -3.56, 4.406], [-5.036, -7.122, 4.406], [-5.034, -3.561, 4.405], [-6.295, -9.792, 4.405], [-3.776, -9.794, 4.404], [-5.036, -10.682, 4.406], [-2.517, -7.121, 4.405], [-2.517, -10.683, 4.405], [-3.776, -6.233, 4.403], [-6.294, -6.231, 4.406], [-3.776, -1.783, 5.663], [-6.294, -8.903, 5.664], [-2.517, -0.892, 5.663], [-2.516, -8.012, 5.663], [-5.036, -8.013, 5.663], [-5.034, -4.45, 5.663], [-1.258, -1.782, 5.664], [-2.518, -4.451, 5.663], [-3.776, -8.902, 5.661], [-1.258, -5.34, 5.665], [-3.777, -5.343, 5.662], [-5.035, -0.892, 5.662], [-3.776, -2.67, 6.923], [-6.293, -9.793, 6.923], [-3.776, -6.23, 6.923], [-3.776, -9.79, 6.921], [-1.257, -2.671, 6.923], [-2.516, -0.002, 6.923], [-2.517, -7.122, 6.922], [-6.294, -6.229, 6.924], [-0.0, -0.002, 6.92], [-5.035, -7.121, 6.92], [-2.517, -3.562, 6.923], [-5.034, -3.563, 6.923], [-3.777, -1.778, 8.186], [-6.293, -8.898, 8.184], [-2.517, -8.016, 8.183], [-3.776, -5.336, 8.184], [-5.035, -8.014, 8.182], [-3.777, -8.897, 8.183], [-2.518, -0.896, 8.184], [-5.034, -0.894, 8.183], [-2.518, -4.455, 8.184], [-5.034, -4.455, 8.184], [-1.257, -1.777, 8.185], [-1.259, -5.334, 8.184], [-2.515, -7.104, 9.413], [-5.036, -7.104, 9.413], [-5.035, -10.666, 9.414], [-6.294, -9.812, 9.411], [-6.293, -6.248, 9.412], [-2.516, -10.667, 9.414], [-3.775, -9.812, 9.411], [-3.776, -6.251, 9.412], [-5.034, -3.545, 9.414], [-3.776, -2.69, 9.414], [-2.519, -3.546, 9.415], [-1.259, -2.693, 9.412], [-2.52, -0.578, 10.333], [-5.036, -7.695, 10.333], [-2.518, -7.696, 10.332], [-5.031, -0.578, 10.334], [-6.293, -9.22, 10.331], [-3.775, -9.219, 10.331], [-3.777, -5.659, 10.331], [-5.035, -4.136, 10.334], [-2.519, -4.138, 10.335], [-3.776, -2.097, 10.333], [-6.293, -5.659, 10.334], [-1.26, -2.1, 10.333], [-3.794, -0.816, 13.598], [-6.311, -8.446, 13.601], [-3.794, -9.971, 13.593], [-3.793, -6.921, 13.606], [-3.793, -3.868, 13.6], [-6.311, -5.393, 13.601], [-1.276, -2.341, 13.597], [-7.143, -9.971, 14.722], [-4.624, -8.445, 14.726], [-2.107, -0.815, 14.723], [-2.107, -6.919, 14.727], [-4.625, -2.341, 14.724], [-4.625, -5.393, 14.727], [-2.107, -3.867, 14.726], [-5.461, -9.972, 15.89], [-2.944, -8.447, 15.892], [-0.426, -0.815, 15.89], [-5.463, -6.919, 15.893], [-2.944, -2.341, 15.891], [-2.944, -5.393, 15.893], [-5.462, -3.866, 15.891], [-3.736, -9.972, 18.138], [-6.254, -8.445, 18.138], [-3.736, -6.919, 18.138], [-1.218, -2.34, 18.138], [-3.736, -0.815, 18.138], [-6.254, -5.392, 18.139], [-3.736, -3.866, 18.138], [-5.464, -9.973, 20.367], [-2.946, -8.447, 20.367], [-5.464, -6.92, 20.367], [-2.946, -2.342, 20.367], [-0.428, -0.817, 20.367], [-2.946, -5.394, 20.367], [-5.464, -3.868, 20.367], [-2.112, -0.816, 21.539], [-7.147, -9.971, 21.539], [-4.63, -8.445, 21.539], [-2.112, -3.868, 21.539], [-4.629, -2.342, 21.539], [-2.112, -6.919, 21.539], [-4.63, -5.393, 21.539], [-3.795, -9.97, 22.712], [-6.313, -8.444, 22.712], [-3.796, -6.918, 22.712], [-1.278, -2.341, 22.712], [-3.795, -0.815, 22.712], [-6.313, -5.392, 22.712], [-3.795, -3.867, 22.712], [-5.523, -9.972, 24.94], [-3.005, -8.446, 24.94], [-5.523, -6.92, 24.94], [-3.005, -2.343, 24.94], [-0.488, -0.817, 24.94], [-3.005, -5.394, 24.94], [-5.523, -3.869, 24.94]]}}], "notes_on_the_results": {"notes": ["at hole barriers under 0.59 eV the Fermi level is inside r²SCAN's own valence band, whose holes may hold the barrier up", "the search could add or remove atoms at the chemical potentials given, as if from a reservoir, and the interface energy includes what that gained; had the two crystals been their only source, with pure elements left over, the same cells would give 2.42 J/m², or less if those elements reacted in turn"]}, "run_times": ["structure search with the learned potential PET-MAD, 2 runs (183 to 293 atoms): 1,377 to 2,191 s each on 16 vCPUs (AMD EPYC).", "r²SCAN relaxation in our DFT code (293 atoms): 2,168 s on 16 vCPUs (Intel Xeon).", "r²SCAN single point in our DFT code (293 atoms): 2,330 s on 16 vCPUs (Intel Xeon)."]}